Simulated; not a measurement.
{"property": "core-level binding energies and their shifts (XPS)", "surface": "bare amorphous InGaZnO₄", "species": "RuCp2 (bis(cyclopentadienyl)ruthenium), adsorbed whole. Its Ru is bonded to 1 In of the surface. Within the slab 1 In–O bond opened and 1 Zn–O bond formed.", "structure_from": "r²SCAN+rVV10 in our DFT code relaxed it, after a search with a learned potential. It's the lowest structure found in which the adsorbate stays whole, and its reactions, which may lead lower, weren't searched for. In that functional it lies at -1.81 eV from the clean slab and the free adsorbate.", "series": ["Core levels after adsorption of compounds of Ru on bare amorphous InGaZnO₄, changing the ligands", "Core levels after adsorption of the compounds MCp2 on bare amorphous InGaZnO₄, changing the central atom M"], "slab": "The slab was cut from a glass that the learned potential PET-MAD-S 1.6 quenched from the melt, and that r²SCAN+rVV10 relaxed to zero stress. Its lower part is held, and carries three split water molecules. That potential placed the water, and annealed the slab, and r²SCAN+rVV10 then chose among several forms. Here its cell has 51 O, 12 Zn, 12 In, 12 Ga, 16 H, Ru and 10 C in all, on 1.16 nm², which makes 0.86 of the added species per nm². This is one patch of 1.2 nm² of one glass, whose sites differ from each other and from other patches'.", "definition": "A binding energy is the energy that takes one electron out of that atom's core shell, with the other electrons relaxed and the nuclei held, as in the main line of an X-ray photoelectron spectrum (XPS). It counts from the clean face's vacuum level, with the substrate's own lines held where they are on the clean face, as spectra are aligned in practice. A measured spectrum counts from the sample's Fermi level, and so lies several eV lower, so it's the distances between the lines here, the substrate's included, that compare with one. A shift is this line less the other, so that a positive one is a higher binding energy. Its initial-state part is the change in the depth of the shell's Kohn–Sham level without a hole, and its final-state part is the rest, which is negative where the hole is better screened. Satellites, multiplets and vibrations are left out.", "method": "Plane-wave PAW DFT in VASP 6.6.1, in r²SCAN, HSE06 and PBEsol, all on that one structure, with a cutoff of 450 eV, real-space projectors, Gaussian smearing of 0.05 eV, the Γ point, and the Coulomb kernel cut off across the vacuum. The PAW files are O, Zn, In_d, Ga_d, H, Ru and C. Each energy is the difference of two self-consistent total energies, with and without the hole (ΔSCF). The hole is spherical and has no spin, and the rest of the core is frozen. The runs have no spin. The electron leaves the slab. Our own classical correction turns the thin slab, with a hole in every cell, into a thick solid with one hole. It treats the hole as a charge in a layered dielectric (after Komsa and Pasquarello, Phys. Rev. Lett. 110, 095505, 2013), whose permittivity is the slab's own answer to a field in r²SCAN. With a hole the bands' fillings are held, with few or no empty bands, so VASP's warnings of too few bands and of their order are expected. The energy is minimised until a step gains under 3 meV, or for at most 16 steps (twice, if those still gain over 30), in PBEsol from the ground state's orbitals, and then in each other functional from the last one's. That aims at the state which grows out of the ground state, though where the hole pulls an empty level down, electrons can drift into it. Charges are Bader's, from critic2, and count the hole's own. They're only a rough guide to a shift, since a hole makes its atom's basin swell, and the border between two atoms of one element moves easily. So a species' gain of Bader electrons overstates what the hole draws from the slab, most of all where its atom is bonded to the surface. A bond here is a distance within about 0.4 Å of the sum of two covalent radii.", "scale": "The calculation gives only differences, so each functional is made to match one measured line of each element, which no shift depends on: Ru 3d5/2 at 280 eV from the Fermi level in ruthenium (as given by the X-Ray Data Booklet), with HSE06 made to match r²SCAN on RuCp2 gas instead; C 1s at 290.84 eV in CH4 gas (as given by Wang and Chong, 2025); In 3d5/2 at 443.9 eV from the Fermi level in indium (as given by the X-Ray Data Booklet), with HSE06 made to match r²SCAN on InMe3 gas instead; O 1s at 539.9 eV in H2O gas (as given by Ozaki et al., 2016); Zn 2p3/2 at 1021.8 eV from the Fermi level in zinc (as given by the X-Ray Data Booklet), with HSE06 made to match r²SCAN on ZnMe2 gas instead; Ga 2p3/2 at 1116.4 eV from the Fermi level in gallium (as given by the X-Ray Data Booklet), with HSE06 made to match r²SCAN on GaMe3 gas instead. ", "known_errors": "Our lab check was on OH, water and small molecules on oxides, half of them on TiO₂. r²SCAN missed 14 measured shifts between two lines of one element in one sample by 0.30 eV on average, or 11% of their mean size (HSE06 by 0.31 eV and PBEsol by 0.29 eV), and by 1.1 at most, and had the right sign in 14 of the 14 of 0.2 eV or more. It missed 4 distances between lines of unlike elements by 0.34 eV on average, or 0.16% (HSE06 by 0.26 eV and PBEsol by 0.53 eV), and by 0.5 at most. That met our own marks. It had no case like this one, with such a species on this sort of substrate, so these values' errors may be larger. A transition metal's own line in a compound is less sure: r²SCAN missed 6 measured shifts of Ti, Cr, Fe and Co between gases by 0.45 eV on average, or 18% (HSE06 by 0.30 eV). The scale of Ru, In, Zn and Ga is set in a metallic crystal, and carries over to other materials less well. On such scales r²SCAN's binding energies of gases were off from measurements by -0.1 to +0.1 eV for Sn, -1.2 to -0.3 eV for Ti, -1.1 to -0.3 eV for Cr, +0.3 to +0.4 eV for Fe and +0.2 to +0.9 eV for Co (at most 0.3%), and no other element was tested. A distance between such a line and another element's has that error too, and shifts between like compounds should be surer. On the molecules by which we chose the PAW files, r²SCAN's shifts differed on average from those of all-electron PySCF, whose whole core relaxes, by 0.34 eV for Ru (5%; 3 molecules; 0.07 eV in the final-state part alone), 0.05 eV for C (1%; 10 molecules; 0.03 eV in the final-state part alone), 0.04 eV for In (2%; 3 molecules; 0.08 eV in the final-state part alone), 0.03 eV for O (2%; 8 molecules; 0.05 eV in the final-state part alone), 0.14 eV for Zn (6%; 3 molecules; 0.29 eV in the final-state part alone) and 0.04 eV for Ga (2%; 4 molecules; 0.29 eV in the final-state part alone). In tests on a few insulators and semiconductors, a line moved by 0.03 eV on average and 0.16 at most with the holes twice as far apart, at the same coverage (21 holes, in PBEsol); by 0.03 eV on average and 0.10 at most with a thicker slab (9 holes, in PBEsol); by 0.01 eV on average and 0.08 at most with a finer k-mesh (15 holes, in PBEsol); by 0.03 eV on average and 0.13 at most with a cutoff of 600 eV and exact projectors (9 holes, in r²SCAN). Between our thin slabs of one compound, the distance of the substrate's own lines from each other varies by up to about 0.4 eV (0.7 in SrTiO₃). No shift of a surface species from a free molecule was checked against measurements, and such a one also has the error of the face's vacuum level. The lines are for this coverage, and include the field of the species in the other cells. In three PBEsol tests outside metals, a quarter of the coverage moved a line by 0.14 to 0.37 eV, or 14 to 27% of the species' change to the vacuum level. A line also depends on its structure: bonds 0.02 Å shorter moved one molecule's Hf 4f by 0.22 eV.", "substrate": {"about": "Its own lines are of a hole on one atom near the clean slab's middle, which is only 5 Å under its outermost atoms, moved by their initial-state shifts to the mean of that element's atoms there.", "binding_energy_eV": {"In 3d5/2": {"r²SCAN": 450.38, "HSE06": 450.5, "PBEsol": 450.19}, "Ga 2p3/2": {"r²SCAN": 1123.01, "HSE06": 1123.15, "PBEsol": 1122.76}, "Zn 2p3/2": {"r²SCAN": 1027.16, "HSE06": 1027.3, "PBEsol": 1027.0}, "O 1s": {"r²SCAN": 536.04, "HSE06": 536.05, "PBEsol": 536.09}}, "standard_deviation_of_those_atoms'_levels_in_r²SCAN_eV": {"In": 0.25, "Ga": 0.2, "Zn": 0.23, "O": 0.27}, "electronic_permittivity_in_the_slab's_middle_in_r²SCAN": 4.2, "change_of_the_vacuum_level_from_the_clean_face's_in_r²SCAN_eV": -1.81}, "lines": [{"line": "Ru 3d5/2", "atom": "Ru1", "which_is": "Ru in RuCp2, bonded to 10 C, and to In of the surface", "atoms_like_it_with_itself": 1, "bond_lengths_ang": {"C": "2.17 to 2.25", "surface In": [2.82]}, "height_over_the_clean_face's_outermost_heavy_atom_ang": 1.2, "binding_energy_eV": {"r²SCAN": 287.42, "HSE06": 287.46, "PBEsol": 287.24}, "shifts": [{"from": "free RuCp2's Ru bonded to 10 C", "eV": {"r²SCAN": 1.65, "HSE06": 1.69, "PBEsol": 1.52}, "initial-state_part_in_r²SCAN_eV": 2.87, "final-state_part_in_r²SCAN_eV": -1.22}], "in_r²SCAN": {"bader_charge_without_and_with_the_hole_e": [0.51, 0.29], "species'_gain_of_bader_electrons_with_the_hole": 0.22, "correction_for_the_hole's_images_already_included_eV": 3.03}}, {"line": "C 1s", "atom": "C2", "which_is": "C in RuCp2, bonded to H, 2 C and Ru", "atoms_like_it_with_itself": 10, "bond_lengths_ang": {"H": [1.08], "C": [1.42, 1.43], "Ru": [2.21]}, "height_over_the_clean_face's_outermost_heavy_atom_ang": 1.1, "binding_energy_eV": {"r²SCAN": 291.29, "HSE06": 291.42, "PBEsol": 291.29}, "shifts": [{"from": "free RuCp2's C bonded to H, 2 C and Ru", "eV": {"r²SCAN": 1.21, "HSE06": 1.25, "PBEsol": 1.07}, "initial-state_part_in_r²SCAN_eV": 2.28, "final-state_part_in_r²SCAN_eV": -1.07}], "in_r²SCAN": {"bader_charge_without_and_with_the_hole_e": [-0.1, -1.23], "species'_gain_of_bader_electrons_with_the_hole": 0.15, "range_of_the_like_atoms'_initial-state_shifts_from_this_one_eV": [-0.22, 0.14], "correction_for_the_hole's_images_already_included_eV": 3.03}}, {"line": "In 3d5/2", "atom": "In3", "which_is": "surface In bonded to 3 O, and to Ru of the species", "atoms_like_it_with_itself": 1, "bond_lengths_ang": {"O": [2.01, 2.02, 2.09], "species Ru": [2.82]}, "height_over_the_clean_face's_outermost_heavy_atom_ang": -0.7, "binding_energy_eV": {"r²SCAN": 449.99, "HSE06": 450.09, "PBEsol": 449.89}, "shifts": [{"from": "the substrate's own line", "eV": {"r²SCAN": -0.39, "HSE06": -0.42, "PBEsol": -0.31}, "initial-state_part_in_r²SCAN_eV": -0.19, "final-state_part_in_r²SCAN_eV": -0.2}], "in_r²SCAN": {"bader_charge_without_and_with_the_hole_e": [1.67, 1.98], "correction_for_the_hole's_images_already_included_eV": 2.85}}, {"line": "O 1s", "atom": "O4", "which_is": "surface O bonded to Ga, Zn and In", "atoms_like_it_with_itself": 1, "bond_lengths_ang": {"Ga": [1.88], "Zn": [2.03], "In": [2.04]}, "height_over_the_clean_face's_outermost_heavy_atom_ang": -2.6, "binding_energy_eV": {"r²SCAN": 535.97, "HSE06": 535.99, "PBEsol": 536.05}, "shifts": [{"from": "the substrate's own line", "eV": {"r²SCAN": -0.06, "HSE06": -0.05, "PBEsol": -0.04}, "initial-state_part_in_r²SCAN_eV": 0.01, "final-state_part_in_r²SCAN_eV": -0.07}], "in_r²SCAN": {"bader_charge_without_and_with_the_hole_e": [-1.26, -0.78], "correction_for_the_hole's_images_already_included_eV": 2.65}}, {"line": "Zn 2p3/2", "atom": "Zn5", "which_is": "surface Zn bonded to 4 O", "atoms_like_it_with_itself": 1, "bond_lengths_ang": {"O": [1.88, 1.94, 2.03, 2.23]}, "height_over_the_clean_face's_outermost_heavy_atom_ang": -1.8, "binding_energy_eV": {"r²SCAN": 1027.46, "HSE06": 1027.59, "PBEsol": 1027.33}, "shifts": [{"from": "the substrate's own line", "eV": {"r²SCAN": 0.3, "HSE06": 0.29, "PBEsol": 0.33}, "initial-state_part_in_r²SCAN_eV": 0.23, "final-state_part_in_r²SCAN_eV": 0.07}], "in_r²SCAN": {"bader_charge_without_and_with_the_hole_e": [1.28, 1.86], "correction_for_the_hole's_images_already_included_eV": 2.69}}], "agreement_of_the_functionals": {"shifts_whose_sign_they_agree_on": 4, "shifts_whose_sign_they_disagree_on": 0, "other_shifts_within_0.1_eV_of_zero_in_one_or_more": 1, "their_mean_span": "0.11 eV, or 15% of the shifts' mean size"}, "clean_face's_top_atoms'_binding_energies_in_r²SCAN_eV": ["Zn bonded to 3 O, 3.0 Å deep: 1027.48", "Zn bonded to 3 O, 1.9 Å deep: 1028.13", "O bonded to Ga and In, 0.0 Å deep: 535.19", "In bonded to 4 O, 1.1 Å deep: 450.23", "O bonded to 2 Ga and Zn, 3.1 Å deep: 536.43", "O bonded to Zn and 2 Ga, 0.9 Å deep: 537.14", "O bonded to Ga, Zn and In, 2.0 Å deep: 536.06", "O bonded to Ga, Zn and In, 2.1 Å deep: 536.50", "O bonded to 3 Ga, 2.8 Å deep: 535.98", "O bonded to 3 Ga, 1.5 Å deep: 537.15", "O bonded to 2 Ga, 0.4 Å deep: 535.70"], "structure": {"about": "In Å, with z along the outward normal. The atoms with lines are numbered, and the rest of the species and the slab's nearest atoms follow.", "cell_ang": [[10.829, 0.0, 0.0], [0.318, 10.751, 0.0], [0.0, 0.0, 26.0]], "atoms": ["Ru1 0.00 0.00 0.00", "C2 -1.99 -0.95 -0.19", "In3 -0.32 2.05 -1.92", "O4 -1.22 5.33 -3.80", "Zn5 -1.43 7.21 -3.07", "C -1.50 -1.07 1.14", "C -2.16 0.44 -0.46", "C -1.75 1.18 0.71", "C -1.35 0.24 1.69", "H -1.28 -2.00 1.64", "H -2.22 -1.77 -0.86", "H -2.61 0.89 -1.34", "H -1.79 2.25 0.79", "H -1.00 0.47 2.69", "C 1.54 -1.36 -0.81", "C 1.71 -1.20 0.60", "C 2.01 0.17 0.87", "C 2.02 0.87 -0.37", "C 1.73 -0.08 -1.41", "H 1.25 -2.26 -1.32", "H 1.63 -1.99 1.33", "H 2.19 0.60 1.84", "H 2.24 1.91 -0.54", "H 1.73 0.13 -2.47", "O 0.16 8.19 -2.98", "Ga -2.34 4.66 -2.45", "O -2.76 6.42 -1.90", "O 1.38 3.07 -2.26", "O -1.81 3.32 -1.44", "In 0.03 5.02 -5.38", "O -1.01 0.96 -3.56", "O -2.50 9.04 -3.75", "O -3.55 12.15 -3.23", "O 1.99 1.22 -4.66", "Zn -3.88 10.29 -3.23", "Zn -0.54 9.85 -3.59", "Zn 1.57 8.01 -4.25", "O -2.73 5.04 -6.43", "Ga 2.29 2.88 -3.77", "O -5.77 10.15 -3.34", "O 0.93 6.90 -5.71", "Ga -2.94 8.77 -5.54", "Ga -4.55 6.35 -2.43", "O -4.27 4.48 -2.75", "O 0.50 9.82 -5.31", "In 4.04 0.74 -4.91", "O -4.83 7.34 -4.00", "Ga -6.16 8.37 -3.04"]}, "run_times": ["the ground state of a slab in VASP, in PBEsol and then r²SCAN and then HSE06, with its answer to a field (114 atoms): 1,299 s on 16 vCPUs (AMD EPYC).", "a core hole of a slab in VASP, in PBEsol and then r²SCAN and then HSE06, 5 runs (114 atoms): 790 to 1,271 s each on 16 vCPUs (AMD EPYC, Intel Xeon)."]}